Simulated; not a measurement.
{"formula": "Al3CrO6", "space_group": "Pc", "property": "electric field gradients and quadrupole couplings", "method": {"name": "r²SCAN+U (U = 1 eV on Cr)", "program": "dft", "known_error": "In our tests on 74 crystals, none a known magnet or with a U, 83 quadrupole couplings lay typically 10% from the measured ones, but small ones can be far off, and in four salts with nearly degenerate d orbitals Fe's Mössbauer splittings were mostly 1.6 to 3 times too large."}, "notes": ["The gradients are for atoms at rest. Vzz is the tensor's principal value of largest size. A coupling is the size of eQVzz/h, for the isotope's tabulated quadrupole moment Q (Stone, IAEA, INDC(NDS)-0833, 2021). A site's number counts its element's sites in the structure's order.", "The gradients are those of the magnetic state, whose order, uneven filling of the orbitals or slight distortion can give a site a gradient or an asymmetry that the structure's symmetry forbids. Where it makes a site's atoms differ, the largest is given. An NQR line leaves out the hyperfine field of that order, which would split it.", "The remaining notes are on the crystal's structure and ground state.", "In our tests on oxides, the gap in r²SCAN with a U missed measured ones by 0.5 eV on average, and was about as often too wide as too narrow.", "r²SCAN+U can choose the wrong magnetic order, or give one to a crystal that really has none."], "caution": "Some of these results are doubtful; see the notes after them.", "values": {"sites": {"Al1": {"Vzz_1e21_V_per_m2": 0.78, "asymmetry": 0.91, "Vzz_axis": "at 75° to its shortest bond (to O)", "isotope": "27Al", "quadrupole_coupling_size_MHz": 2.75, "highest_NQR_line_MHz": 0.738}, "Al2": {"Vzz_1e21_V_per_m2": 0.69, "asymmetry": 0.45, "Vzz_axis": "at 76° to its shortest bond (to O)", "isotope": "27Al", "quadrupole_coupling_size_MHz": 2.43, "highest_NQR_line_MHz": 0.702}, "Al3": {"Vzz_1e21_V_per_m2": 0.49, "asymmetry": 0.74, "Vzz_axis": "at 68° to its shortest bond (to O)", "isotope": "27Al", "quadrupole_coupling_size_MHz": 1.73, "highest_NQR_line_MHz": 0.476}, "Cr": {"Vzz_1e21_V_per_m2": -1.1, "asymmetry": 0.18, "isotope": "53Cr", "quadrupole_coupling_size_MHz": 4.0, "highest_NQR_line_MHz": 2.01}, "O1": {"Vzz_1e21_V_per_m2": -3.82, "asymmetry": 0.42, "isotope": "17O", "quadrupole_coupling_size_MHz": 2.36, "highest_NQR_line_MHz": 0.687}, "O2": {"Vzz_1e21_V_per_m2": -3.95, "asymmetry": 0.58, "isotope": "17O", "quadrupole_coupling_size_MHz": 2.45, "highest_NQR_line_MHz": 0.694}, "O3": {"Vzz_1e21_V_per_m2": -4.14, "asymmetry": 0.46, "isotope": "17O", "quadrupole_coupling_size_MHz": 2.56, "highest_NQR_line_MHz": 0.739}, "O4": {"Vzz_1e21_V_per_m2": -4.01, "asymmetry": 0.59, "isotope": "17O", "quadrupole_coupling_size_MHz": 2.48, "highest_NQR_line_MHz": 0.703}, "O5": {"Vzz_1e21_V_per_m2": -3.95, "asymmetry": 0.47, "isotope": "17O", "quadrupole_coupling_size_MHz": 2.44, "highest_NQR_line_MHz": 0.705}, "O6": {"Vzz_1e21_V_per_m2": -3.86, "asymmetry": 0.6, "isotope": "17O", "quadrupole_coupling_size_MHz": 2.39, "highest_NQR_line_MHz": 0.676}}}, "structure": {"cell": {"a": 5.186, "b": 4.821, "c": 7.096, "beta": 95.73}, "sites": [["Al", "2a", 0, 0.0016, 0], ["Al", "2a", 0.09, 0.4976, 0.7058], ["Al", "2a", 0.4932, 0.4983, 0.5025], ["Cr", "2a", 0.595, 0.0019, 0.2031], ["O", "2a", 0.141, 0.3429, 0.9496], ["O", "2a", 0.2842, 0.1994, 0.5972], ["O", "2a", 0.442, 0.3623, 0.2573], ["O", "2a", 0.6478, 0.1643, 0.9551], ["O", "2a", 0.7945, 0.3099, 0.599], ["O", "2a", 0.9555, 0.154, 0.2581]], "relaxed_in": "r²SCAN+U (U = 1 eV on Cr)", "starting_structure": "a calculated one from the Materials Project"}, "ground_state": {"method": "r²SCAN+U", "program": "dft", "energy_above_hull_meV_per_atom": 17, "magnetic_order": "antiferromagnetic"}, "notes_on_the_results": {"notes": ["By Löwdin's projections, Al1's p orbital along the axis of Vzz holds 0.42 electrons, and the two across it 0.42 each on average; Al2's p orbital along the axis of Vzz holds 0.41 electrons, and the two across it 0.41 each on average; Al3's p orbital along the axis of Vzz holds 0.42 electrons, and the two across it 0.43 each on average. These counts move charge from anions to cations, so they compare only between sites with like neighbours, and to about 0.03 electron. In our tests an imbalance of under 0.2 electron followed the gradient poorly.", "Where the asymmetry is near 1, Vzz's sign and axis say little."]}, "run_times": {"this_property": ["r²SCAN+U single point with electric field gradients (40 atoms, 112 k-points, spin-polarised): 41 s on 16 vCPUs (AMD EPYC).", "r²SCAN+U single point (40 atoms, 112 k-points, spin-polarised): 53 s on 16 vCPUs (AMD EPYC).", "Together these used 25 vCPU-minutes."]}}